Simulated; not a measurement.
{"formula": "Fe5Co3", "space_group": "R-3m", "property": "orbital make-up of the electronic states", "method": {"name": "r²SCAN, with Löwdin's projections of the states", "program": "our DFT code", "known_error": "In our tests on 61 crystals, our DFT code and VASP agreed within 0.05 eV on a centre and 1 point on a share nine times in ten, but another choice of orbitals often changes a share by 10 to 60% of itself, and typically moves a centre by 0.1 eV, or by 0.3 for an early metal's d and 0.7 for a metal's p."}, "notes": ["Our DFT code projects the states on free atoms' orbitals, made orthogonal by Löwdin's method, and our own script averages over energy, so counts and shares are approximate.", "A shell's centre is the mean energy of the middle 80% of its filled states, over all its element's atoms, and its marks are the means around their 10% and 90% points. Its count includes its share of the bonds, so a formally empty shell has one too.", "Energies are from the Fermi level, and states are counted down to −12 eV. A shell may have gaps between its marks, so its centre is a mean and needn't be a level. Weight in a distant band can pull a mark far out, and the centre too.", "Densities of states are of both spins, and are converged to about 5%, except beside narrow peaks and in dips. Those at the Fermi level are averaged over about 0.1 eV, so beside a steep edge they take in its tail.", "The rest of the states lies in shells that aren't named, such as most elements' outer s, or in no orbital, as between the atoms. Most metals' empty p shells aren't projected on, so their neighbours' counts and shares take in part of that weight.", "The remaining notes are on the crystal's structure and ground state.", "r²SCAN puts the magnetic metals Cr, Fe and Co too low in energy beside many of their compounds, so one that has been made can seem unstable, most of all where that element is among its competing phases.", "r²SCAN can give a metal moments that are too large, or that the real one lacks, and can choose the wrong order."], "values": {"filled_shells": {"Fe 3d": {"electrons_per_atom": 6.7, "centre_eV": -2.85, "lower_mark_eV": -5.0, "upper_mark_eV": -1.1}, "Co 3d": {"electrons_per_atom": 7.8, "centre_eV": -2.68, "lower_mark_eV": -4.8, "upper_mark_eV": -1.2}}, "states_at_the_fermi_level_per_eV_per_atom": 0.24, "mean_states_per_eV_per_atom_in_ranges_from_the_fermi_level": {"−1.5 to 0 eV": 0.94, "−0.3 to 0 eV": 0.35, "0 to 0.3 eV": 0.21, "0 to 1.5 eV": 0.7}, "shares_at_the_fermi_level_percent": {"Fe 3d": 43, "Co 3d": 25, "the rest": 33}, "states_at_the_fermi_level_per_eV_per_atom_of_its_element": {"Fe 3d": 0.17, "Co 3d": 0.16}}, "structure": {"cell": {"a": 4.008, "c": 19.665}, "sites": [["Fe", "3a", 0, 0, 0], ["Fe", "6c", 0, 0, 0.1252], ["Fe", "6c", 0, 0, 0.3753], ["Co", "3b", 0, 0, 0.5], ["Co", "6c", 0, 0, 0.2495]], "relaxed_in": "r²SCAN", "starting_structure": "a calculated one from the Alexandria database"}, "ground_state": {"method": "r²SCAN", "program": "our DFT code", "energy_above_hull_meV_per_atom": 2, "magnetic_order": "ferromagnetic"}, "notes_on_the_results": {"notes": ["Within 1.5 eV of the Fermi level the density of states, per eV and atom and averaged over about 0.1 eV, is highest (2.09) at the lower end of that range. Within 1.5 eV of the Fermi level it is lowest (0.21) at +0.15 eV."]}, "run_times": {"this_property": ["Our DFT code, r²SCAN single point with density of states (8 atoms, 10×10×10 k-mesh, 19×19×19 k-mesh for the density of states, spin-polarised): 60 s on 16 vCPUs (AMD EPYC)."]}}